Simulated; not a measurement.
{"formula": "GaAlSb2", "space_group": "P-4m2", "property": "a dopant's or impurity's charge states, levels and formation energy", "of": {"defect": "interstitial Cu"}, "series": ["Guests between the atoms in GaAlSb2 (P-4m2)", "Cu between the atoms in different crystals"], "results": {"r²SCAN+rVV10": {"method": {"name": "r²SCAN+rVV10 supercell at one k-point, searched from several starting structures in PBEsol, with more supplied afterwards, corrected for its size, and set against HSE06's band edges, with the energies of the states that are stable or nearly so from a larger supercell of 96 atoms at four k-points", "program": "VASP 6.6.1 for the supercells and the alignment of the band edges, and our DFT code for the host's permittivities, gap in HSE06 and competing phases, with our own scripts for the search, the relaxations and the size correction", "known_error": "As it's run here, against 10 measured levels of interstitials (all in Si or Ge), this method was 0.08 eV off on average, or 7% of the gap (18% at worst), where guessing mid-gap is 27% off. Any that it didn't find in the gap (2) count as at its edge. That passed our mark. The tests of the method as it's run here weren't blind: the calculation, and our rules for which values count, were refined after results on those cases had been seen, though nothing was fitted to them. Formation energies were checked only for 8 interstitial 3d metals in Si, and were 0.43 eV (16%) from measured ones on average, and mostly too low.", "formation_energies": "They are VASP's, all shifted by under 0.01 eV, which is our DFT code's difference from it on single points at a charge of +1, each with its own elements. That is because VASP's PAW files here are lighter."}, "values": {"host_band_gap_in_HSE06_eV": 1.09, "stable_charges": [1, -1], "transition_levels": [{"charges": "+1/-1", "above_valence_band_eV": 0.81, "below_conduction_band_eV": 0.29}], "formation_energy_with_fermi_level_at_valence_band_top_eV": {"+1": 0.88, "-1": 2.49}, "formation_energy_with_fermi_level_in_mid_gap_eV": 1.42, "growth_for_these_energies": {"favours_the_defect": "most", "chemical_potentials_from_elements_at_0_K_eV": {"Cu": -0.11}, "in_equilibrium_with": ["elemental Sb", "solid Cu₉Al₄ from the Materials Project", "solid AlSb from the Materials Project"]}}, "bader_charges": {"method": "Bader's partition of r²SCAN+rVV10's density in our DFT code, on VASP's structures and spins, in units of e. They are usually much smaller than formal charges.", "by_the_cell's_charge": {"+1": {"guest": -0.07, "nearest_neighbours": [{"element": "Ga", "count": 1, "mean_charge": 0.36, "in_the_perfect_crystal": 0.4}, {"element": "Al", "count": 2, "mean_charge": 1.83, "in_the_perfect_crystal": 1.84}, {"element": "Sb", "count": 3, "mean_charge": -1.02, "in_the_perfect_crystal": -1.12}]}, "−1": {"guest": -0.04, "nearest_neighbours": [{"element": "Ga", "count": 1, "mean_charge": 0.09, "in_the_perfect_crystal": 0.4}, {"element": "Sb", "count": 4, "mean_charge": -1.13, "in_the_perfect_crystal": -1.12}]}}}, "second_code": {"method": "Our DFT code repeated the stable states in r²SCAN+rVV10 as single points on VASP's structures and spins, with its own PAW files and its own energies of the elements. It then searched each for a lower electronic state, with the spin free and the atoms held. The structures, the band edges, any change in a larger supercell and any hydrogen-like estimate are taken from the first calculation, so those aren't checked.", "levels_above_valence_band": {"(+1/−1)": {"VASP_eV": 0.81, "dft_eV": 0.82, "difference_as_percent_of_the_gap": 1.5}}, "formation_energy_from_the_elements_in_mid_gap": {"VASP_eV": 1.31, "dft_eV": 1.31, "difference_as_percent": 0.2}, "search_by_charge": {"+1": "It found no state more than 0.05 eV lower.", "−1": "It found no state more than 0.05 eV lower."}}, "g0w0": {"method": "Our DFT code ran G₀W₀ from r²SCAN, without spin–orbit coupling, on the host's own cell, with a k-mesh of 5×5×3, and on the defect's closed shells, with the supercell's 48 sites and one k-point. A closed shell's quasiparticle gives the level with the atoms held, and our own code corrects that for the cell's size, taking its charge as a point. VASP's energy of the relaxation that follows is added where an electron leaves, and subtracted where one arrives. A level that takes several electrons at once is the mean of its steps. These levels weren't converged in the cell's size or checked against measurements, and a d or f level can depend strongly on the functional from which G₀W₀ starts.", "host's_gap_eV": 1.2, "levels": {"(+1/−1)": {"r²SCAN+rVV10's_level_as_percent_of_HSE06's_gap": 74, "doubt": "Our DFT code warned of this quasiparticle, or it mixes several of r²SCAN's orbitals.", "G₀W₀'s_level_above_its_valence_band_eV": 0.8, "as_percent_of_its_gap": 67, "steps": [{"from_charge": 1, "to_charge": 0, "G₀W₀'s_level_with_the_atoms_held_eV": 1.36, "r²SCAN+rVV10's_relaxation_energy_eV": 0.16, "change_in_a_larger_supercell_eV": 0.06}, {"from_charge": -1, "to_charge": 0, "G₀W₀'s_level_with_the_atoms_held_eV": 0.21, "r²SCAN+rVV10's_relaxation_energy_eV": 0.13}]}}}}, "HSE06": {"method": {"name": "HSE06 supercell at one k-point, with the atoms relaxed from where r²SCAN+rVV10 left them after a search in PBEsol, and from the structures that were supplied afterwards, and corrected for its size, with r²SCAN+rVV10's changes of energy in a larger supercell of 96 atoms at four k-points", "program": "Our DFT code, after the semilocal runs in VASP 6.6.1, with our own scripts for the search, the relaxations and the size correction", "known_error": "As it's run here, against 9 measured levels of interstitials (all in Si or Ge), this method was 0.13 eV off on average, or 12% of the gap (28% at worst), where guessing mid-gap is 26% off. Any that it didn't find in the gap (2) count as at its edge. That missed our pass mark, since it lacked over a fifth of the levels. It gave no value for 1 more. The tests of the method as it's run here weren't blind: the calculation, and our rules for which values count, were refined after results on those cases had been seen, though nothing was fitted to them."}, "values": {"host_band_gap_eV": 1.09, "stable_charges": [1, -1], "transition_levels": [{"charges": "+1/-1", "above_valence_band_eV": 0.82, "below_conduction_band_eV": 0.27}]}}, "DD-RSH-CAM": {"method": {"name": "DD-RSH-CAM supercell at one k-point, with the atoms relaxed from where r²SCAN+rVV10 left them after a search in PBEsol, and from the structures that were supplied afterwards, and corrected for its size, with r²SCAN+rVV10's changes of energy in a larger supercell of 96 atoms at four k-points", "program": "Our DFT code, after the semilocal runs in VASP 6.6.1, with our own scripts for the search, the relaxations and the size correction", "known_error": "As it's run here, against 9 measured levels of interstitials (all in Si or Ge), this method was 0.23 eV off on average, or 20% of the gap (54% at worst), and mostly too high, where guessing mid-gap is 26% off. Any that it didn't find in the gap (2) count as at its edge. That missed our pass mark, since it lacked over a fifth of the levels. It gave no value for 1 more. The tests of the method as it's run here weren't blind: the calculation, and our rules for which values count, were refined after results on those cases had been seen, though nothing was fitted to them."}, "values": {"host_band_gap_eV": 1.16, "stable_charges": [1, -1], "transition_levels": [{"charges": "+1/-1", "above_valence_band_eV": 0.89, "below_conduction_band_eV": 0.27}]}}}, "agreement": "The functionals r²SCAN+rVV10, HSE06 and DD-RSH-CAM agree that this defect can turn positive (a donor level) or negative (an acceptor level), and that it is stable at a charge of +1 and −1. A level counts here however deep it is, and needn't dope the crystal. The one level that can be compared is (+1/−1): r²SCAN+rVV10, HSE06 and DD-RSH-CAM put it 74%, 75% and 77% of the way up their gaps, and differ by 3% of the gap. These results aren't independent: they share the structures that were supplied, the hybrids otherwise start from r²SCAN+rVV10's structures and spins, or from each other's, and try no other charge, and r²SCAN+rVV10 takes HSE06's band edges.", "formation_energy_from_the_elements_in_mid_gap": {"about": "The guest comes from its element at 0 K, and any atom that it replaces returns to its own, so no compound limits their chemical potentials. The Fermi level is in the middle of HSE06's gap, and each method has its own lowest charge there. The elements have r²SCAN's structures and magnetic orders in each method, but for weak moments and moves worth under 0.05 eV, and any change that r²SCAN found in a larger supercell is added in each. Unless it's noted otherwise, the r²SCAN and rev-vdW-DF2 values are VASP's, shifted by our DFT code's difference from it on single points in r²SCAN. The HSE06 value comes from the same code and supercells as its levels, with no dispersion forces. The rev-vdW-DF2 value comes from single points in VASP on r²SCAN's structures and spins, at each charge within 0.5 eV of the lowest in r²SCAN. HSE06's and rev-vdW-DF2's formation energies haven't been checked against measurements.", "r²SCAN+rVV10": {"program": "VASP, shifted towards our DFT code", "charge": 1, "energy_eV": 1.31}, "HSE06": {"program": "our DFT code", "charge": 1, "energy_eV": 1.13, "by_charge_with_fermi_level_at_valence_band_top_eV": {"+1": 0.58, "−1": 2.23}}, "rev-vdW-DF2": {"program": "VASP, shifted towards our DFT code", "charge": 1, "energy_eV": 1.29}, "agreement": {"on_the_sign": "they agree", "spread_eV": 0.18, "spread_as_percent_of_the_mean_size": 14}}, "explaining_quantities": {"about": "These are for the first supercell, and the charges that came out stable, except those whose energy is only an estimate. Each functional relaxes from the last one's structure, and stops once it's predicted to gain under 8 meV more (16 in r²SCAN, after its first step), so distances may be a few hundredths of an Å off its own minimum, or still the last one's. One k-point can split bonds that should be equal, by as much as 6% for a soft centre in a narrow gap, and so a splitting of that size doesn't show a real distortion. A guest's move off its site may be false too. Orbitals are Kohn–Sham ones at the supercell's one k-point, which misses the band edges, and count from that functional's own valence-band top with no correction for the cell's charge, so they aren't transition levels. The nearest atoms needn't all be bonded.", "host_band_edges_on_r²SCAN+rVV10's_structure_with_the_mean_potentials_aligned": {"r²SCAN+rVV10": {"valence_band_top_eV": 0.0, "conduction_band_bottom_eV": 0.73}, "HSE06": {"valence_band_top_eV": -0.23, "conduction_band_bottom_eV": 0.86}}, "host_static_permittivity_in_r²SCAN_principal_values": [13.6, 13.6, 13.6], "r²SCAN+rVV10": {"moments_and_shares": "within VASP's atomic spheres", "by_charge": {"+1": {"no_atom_moved_in_this_functional": true, "nearest_atoms_Å": {"Ga": [2.58], "Al": [2.59, 2.59], "Sb": [2.62, 2.63, 2.64]}, "largest_move_of_a_host_atom_Å": 0.1, "the_cell's_moment_μB": 0, "highest_filled_orbital": {"eV": -0.16, "percent_on_the_guest": 4}, "lowest_empty_orbital": {"eV": 1.12, "percent_on_the_guest": 20}}, "-1": {"no_atom_moved_in_this_functional": true, "nearest_atoms_Å": {"Ga": [2.42], "Sb": [2.51, 2.62, 2.63, 2.64]}, "largest_move_of_a_host_atom_Å": 2.36, "the_cell's_moment_μB": 0, "highest_filled_orbital": {"eV": 0.0, "percent_on_the_guest": 12}, "lowest_empty_orbital": {"eV": 1.45, "percent_on_the_guest": 3}}}}, "HSE06": {"moments_and_shares": "Hirshfeld's and Voronoi's, in our DFT code", "by_charge": {"+1": {"nearest_atoms_Å": {"Ga": [2.59], "Al": [2.59, 2.6], "Sb": [2.63, 2.63, 2.64]}, "largest_move_of_a_host_atom_Å": 0.11, "the_cell's_moment_μB": 0, "highest_filled_orbital": {"eV": -0.2, "percent_on_the_guest": 2}, "lowest_empty_orbital": {"eV": 1.53, "percent_on_the_guest": 13}}, "-1": {"nearest_atoms_Å": {"Ga": [2.43], "Sb": [2.52, 2.64, 2.65, 2.66]}, "largest_move_of_a_host_atom_Å": 2.35, "the_cell's_moment_μB": 0, "highest_filled_orbital": {"eV": 0.0, "percent_on_the_guest": 7}, "lowest_empty_orbital": {"eV": 1.82, "percent_on_the_guest": 1}}}}, "DD-RSH-CAM": {"moments_and_shares": "Hirshfeld's and Voronoi's, in our DFT code", "by_charge": {"+1": {"nearest_atoms_Å": {"Ga": [2.59], "Al": [2.6, 2.61], "Sb": [2.63, 2.64, 2.65]}, "largest_move_of_a_host_atom_Å": 0.11, "the_cell's_moment_μB": 0, "highest_filled_orbital": {"eV": -0.2, "percent_on_the_guest": 1}, "lowest_empty_orbital": {"eV": 1.58, "percent_on_the_guest": 12}}, "-1": {"nearest_atoms_Å": {"Ga": [2.46], "Sb": [2.53, 2.68, 2.69, 2.7]}, "largest_move_of_a_host_atom_Å": 2.34, "the_cell's_moment_μB": 0, "highest_filled_orbital": {"eV": 0.03, "percent_on_the_guest": 5}, "lowest_empty_orbital": {"eV": 1.81, "percent_on_the_guest": 1}}}}}, "structure": {"host": {"relaxed_in": "r²SCAN+rVV10", "relaxed_by": "our DFT code", "cell": {"a": 4.338, "c": 6.129}, "sites": [["Ga", "1a", 0, 0, 0], ["Al", "1c", 0.5, 0.5, 0.5], ["Sb", "2g", 0, 0.5, 0.2487]], "starting_structure": "an ordered model of a disordered alloy, made by putting other elements into a structure from the Materials Project or the Crystallography Open Database and relaxing it with the learned potential PET-OMat"}, "defect_in_r²SCAN+rVV10": {"supercell_vectors_Å": [[-4.338, -8.677, -6.129], [4.338, -8.677, 6.129], [-8.677, 4.338, 6.129]], "the_16_nearest_atoms_from_the_guest_by_charge_Å": {"+1": [["Ga", -1.16, -0.01, -2.3], ["Al", 1.05, 2.21, 0.84], ["Al", 1.05, -2.22, 0.84], ["Sb", -1.18, 2.22, -0.73], ["Sb", -1.17, -2.23, -0.73], ["Sb", 1.05, -0.01, 2.42], ["Ga", 3.19, -0.02, -2.24], ["Sb", 1.04, -0.01, -3.78], ["Sb", 3.2, 2.16, -0.73], ["Sb", 3.2, -2.19, -0.73], ["Sb", -3.29, -0.01, 2.36], ["Al", -3.34, 2.16, 0.85], ["Al", -3.33, -2.18, 0.85], ["Ga", -1.15, -0.02, 3.91], ["Sb", -3.34, -0.01, -3.78], ["Sb", 1.02, 4.35, 2.39]], "-1": [["Ga", 1.97, 0.01, 1.39], ["Sb", -2.04, 0.01, -1.46], ["Sb", -0.01, 2.16, 1.49], ["Sb", -0.01, -2.15, 1.51], ["Sb", 2.16, 0.03, -1.51], ["Ga", -4.24, 0.01, -0.01], ["Al", -2.15, -2.11, -3.01], ["Al", -2.15, 2.13, -3.0], ["Al", 2.22, -2.14, -3.03], ["Ga", 0.04, -4.32, 0.05], ["Al", -2.11, 2.19, 3.1], ["Al", -2.11, -2.16, 3.11], ["Al", 2.21, 2.2, -3.02], ["Ga", 0.03, 4.35, 0.04], ["Al", 2.16, -2.19, 3.1], ["Al", 2.15, 2.22, 3.1]]}}}, "notes": {"on all the methods": ["Charges from +3 to −1 were calculated, in a supercell of 48 atoms whose images lie 11.5 Å apart. There, at one mean-value k-point, away from Γ, VASP relaxed 95 defect structures with PBEsol, and then, with r²SCAN+rVV10, the best at each charge that the defect held. A relaxation stops, often at its first step in the second functional, once it is predicted to gain under 4 meV more in the first or 8 meV in the second (16 after its first step), and that gain is counted. One that runs out of steps may have up to 50 meV left. The size correction (after Kumagai and Oba) uses a static permittivity of 13.6. Of the structures in PBEsol, 64 began from random places, at charges of +1, 0 and −1. An earlier best structure at each such charge was also relaxed further in PBEsol, towards a tolerance of 0.2 meV. Where PBEsol left other forms near the best there, the lowest few were relaxed in r²SCAN+rVV10 too. Last, four in PBEsol began from the best structure of a nearby charge. That stage, with its finds carried to nearby charges, lowered the first supercell's own state by 0.12 eV at −1. Since the first supercell's size can decide between close structures, three more of them, at a charge of +1, were relaxed in r²SCAN+rVV10 in a larger one too. No clearly lower state came of that. After all that, two more structures were supplied, since other runs of ours suggested a lower state or a further stable charge. At 0 and −1 there were two that we had reached by relaxations, at this charge or others, from a structure that our searches by DFT had found for another guest in this crystal. Each was relaxed in r²SCAN+rVV10 in the first supercell and, if it was sound there, in the larger one, which decides. That lowered r²SCAN+rVV10's own state by 0.68 eV at −1. At 0 it came to no usable end in r²SCAN+rVV10. Each form that we had reached so was also tried in PBEsol at any nearby charge where it seemed promising, and only the best were supplied.", "But for what was supplied, only its likeliest places and some random ones were calculated, so a lower one may have been missed.", "A guest that takes a host atom's site, and leaves that atom between the others, can count as this defect too, but the search often misses such forms. The values aren't compared with those of the two as separate defects, which may cost less.", "At a charge of −1 it has in effect taken one Ga's site in the first supercell, so the atom without a site is the host's.", "Only the nearest neighbours are listed, so longer bonds may be left out.", "Every value leaves out spin–orbit coupling, which in r²SCAN+rVV10 narrows the host's gap by 0.21 eV (28%).", "The host was relaxed with its symmetry kept. On a coarser k-mesh that both codes took, VASP's gap with the supercell's PAW files differs from our DFT code's in HSE06 by +0.032 eV (+2.9%), and in DD-RSH-CAM by +0.132 eV (+11.2%). The conduction-band bottom is set by our DFT code's gap, so depths below it from VASP's cells would change by as much against VASP's own.", "DD-RSH-CAM's share of exact exchange comes from the electronic permittivity in r²SCAN, and wasn't made self-consistent. Fitted to the screening in the random-phase approximation on r²SCAN's bands, its inverse range is 1.15 Å⁻¹.", "The search can still miss a lower structure. In 91 settled defects of a random sample, twelve further random starting structures at each charge that they held lowered the least energy at some Fermi level by over 0.1 eV in 11, in r²SCAN's first supercell. The median of those falls was 0.4 eV (17% of the gap), and the largest 1.9 eV. Counting unstable charges too, 27 of 424 states fell by over 0.1 eV. This record's search had one more round than was tested there, and how often that still misses a structure wasn't measured.", "At a charge of −1, the search's last stage replaced its earlier state, for a gain of under 0.5 eV. That earlier state could still be the lower in a larger supercell or a hybrid.", "To scale any error here, 0.1 eV is 9.1% of this crystal's gap in HSE06. The tests and other runs of ours that the methods' notes cite mostly used earlier builds of the programs."], "on r²SCAN+rVV10": ["Aligned by the mean electrostatic potential, HSE06's valence-band top lies 0.23 eV below r²SCAN+rVV10's, and its conduction-band bottom 0.13 eV above r²SCAN+rVV10's, whose gap is 0.73 eV with the supercell's settings. Unless it is said below, a deep level stays put while those edges move, so its depth changes by that edge's shift.", "With r²SCAN+rVV10, VASP also relaxed the states that are stable or nearly so in a larger supercell, of 96 atoms whose images lie 15.0 Å apart, and corrected them likewise. That changed their energies by −0.05 eV at +1 and +0.01 eV at −1. In that cell they and the perfect crystal were last relaxed with four k-points in place of one, which by itself changed their energies by up to 0.05 eV. One more state was run in that cell, but at a charge of 0, a carrier that was held in the first cell didn't stay localised there by our test, which can be too strict, so its energy is less sure. The results include those changes, while the structures are the first cell's. Any other charge takes the change of the nearest one that was repeated. Counting from the valence-band top, the first cell alone gave (+1/−1) at 0.77 eV.", "The level (+1/−1) takes more than one electron at once (negative U), and there the charge 0 lies 0.28 eV higher by a hydrogen-like estimate.", "At a charge of +1, it has 1 Ga at 2.58 Å, 2 Al at 2.59 Å and 3 Sb at 2.63 Å. At a charge of −1, it has 1 Ga at 2.42 Å and 4 Sb at 2.51 to 2.64 Å, and one Ga atom has moved 2.4 Å away from it.", "These energies put the crystal 4 meV per atom above its competing phases of other formulas, which is within the functional's error, so it is taken as level with them, which narrows the chemical potentials' range or fixes them. From its element at 0 K, whatever else that would form, it costs 0.11 eV less.", "Where Cu has a partly filled d or f shell, its levels are less sure, since r²SCAN misplaces such a shell.", "The chemical potentials rest on energies at 0 K in r²SCAN+rVV10, by our DFT code, of the elements, the host and any competing phases, each relaxed within its symmetry and searched for lower magnetic states in small cells. Those phases were picked from lists of known and predicted crystals by earlier calculations and learned potentials' estimates, so one may have been missed. Unmeasured cells that seem to be only the host with a little of the guest weren't counted."], "on HSE06": ["Our DFT code then relaxed the perfect cell and six of the defect's structures in HSE06, on the same lattice but without dispersion forces. The perfect cell's atoms moved by up to 0.01 Å, which gained 0.00 eV, and the defect's structures were given the same moves beforehand. The valence-band top and the gap of 1.09 eV are HSE06's by our DFT code for the crystal's own cell, whose atoms were relaxed likewise, but on a k-mesh and with its symmetry kept. That hardly changed the gap.", "At each structure's end our DFT code searched for a lower electronic state, with the net spin free. The atoms were held in that search, so it can miss a state that is lower only once they have moved. For the states that count it found none more than 0.03 eV lower.", "Last, this hybrid relaxed the defect straight from each supplied structure. At −1 that gave the state that counts, whose gain on relaxing is from there. At 0 that came to no usable end.", "With r²SCAN+rVV10, VASP also relaxed the states that are stable or nearly so in a larger supercell, of 96 atoms whose images lie 15.0 Å apart, and corrected them likewise. That changed their energies by −0.05 eV at +1 and +0.01 eV at −1. In that cell they and the perfect crystal were last relaxed with four k-points in place of one, which by itself changed their energies by up to 0.05 eV. One more state was run in that cell, but at a charge of 0, a carrier that was held in the first cell didn't stay localised there by our test, which can be too strict, so its energy is less sure. HSE06 wasn't run in that cell, and its energies at those charges are given the same changes. Any other charge takes the change of the nearest one that was repeated.", "As the Fermi level rises through the gap, the defect's charge goes from +1 to −1. (+1/−1) lies 0.82 eV above the valence-band top and 0.27 eV below the conduction-band bottom. It takes more than one electron at once (negative U), and there the charge 0 lies 0.26 eV higher by a hydrogen-like estimate.", "Counting from the valence-band top, the study from r²SCAN+rVV10's energies, in the same gap, has (+1/−1) at 0.80 eV.", "At a charge of +1, it has 1 Ga at 2.59 Å, 2 Al at 2.60 Å and 3 Sb at 2.63 Å. At a charge of −1, it has 1 Ga at 2.43 Å and 4 Sb at 2.52 to 2.66 Å, and one Ga atom has moved 2.3 Å away from it.", "The defect's own relaxation in HSE06 gained 0.01 eV at +1, 0.01 eV at 0 and 0.02 eV at −1.", "Where Cu has a partly filled d or f shell, its levels are less sure, since its starting structures and spins come mostly from semilocal functionals, and a hybrid too can misplace such a shell."], "on DD-RSH-CAM": ["Our DFT code then relaxed the perfect cell and six of the defect's structures in DD-RSH-CAM, on the same lattice but without dispersion forces. The perfect cell's atoms moved by up to 0.02 Å, which gained 0.02 eV, and the defect's structures were given the same moves beforehand. The valence-band top and the gap of 1.16 eV are DD-RSH-CAM's by our DFT code for the crystal's own cell, whose atoms were relaxed likewise, but on a k-mesh and with its symmetry kept. That narrowed the gap by 0.01 eV. DD-RSH-CAM's share of exact exchange falls from 100% at short range to 8% at long range, which is the inverse of the crystal's electronic permittivity, and is half way between at 0.4 Å.", "At each structure's end our DFT code searched for a lower electronic state, with the net spin free. The atoms were held in that search, so it can miss a state that is lower only once they have moved. For the states that count it found none more than 0.03 eV lower.", "Last, this hybrid relaxed the defect straight from each supplied structure. At −1 that gave the state that counts, whose gain on relaxing is from there. At 0 that came to no usable end.", "With r²SCAN+rVV10, VASP also relaxed the states that are stable or nearly so in a larger supercell, of 96 atoms whose images lie 15.0 Å apart, and corrected them likewise. That changed their energies by −0.05 eV at +1 and +0.01 eV at −1. In that cell they and the perfect crystal were last relaxed with four k-points in place of one, which by itself changed their energies by up to 0.05 eV. One more state was run in that cell, but at a charge of 0, a carrier that was held in the first cell didn't stay localised there by our test, which can be too strict, so its energy is less sure. DD-RSH-CAM wasn't run in that cell, and its energies at those charges are given the same changes. Any other charge takes the change of the nearest one that was repeated.", "As the Fermi level rises through the gap, the defect's charge goes from +1 to −1. (+1/−1) lies 0.89 eV above the valence-band top and 0.27 eV below the conduction-band bottom. It takes more than one electron at once (negative U), and there the charge 0 lies 0.21 eV higher.", "Counting from the valence-band top, the study from r²SCAN+rVV10's energies, in HSE06's gap of 1.1 eV, has (+1/−1) at 0.80 eV. That puts (+1/−1) 0.29 eV below HSE06's conduction-band bottom.", "At a charge of +1, it has 1 Ga at 2.59 Å, 2 Al at 2.61 Å and 3 Sb at 2.64 Å. At a charge of −1, it has 1 Ga at 2.46 Å and 4 Sb at 2.53 to 2.70 Å, and one Ga atom has moved 2.3 Å away from it.", "The defect's own relaxation in DD-RSH-CAM gained 0.02 eV at +1, 0.02 eV at 0 and 0.04 eV at −1.", "The following capture's numbers are only for information, and aren't settled, since one of its two states isn't counted as stable. At a charge of −1 the defect can capture a hole from the valence-band top, which frees 0.68 eV. The atoms then rearrange, by 27.7 amu^½ Å in mass-weighted distance, and give 0.43 eV to phonons, so the emission peaks at 0.26 eV. An atom moves by 1.5 Å or more, even to the nearest copy of the final structure. Any error in DD-RSH-CAM's gap passes into these energies. So this capture's relaxation may include a step from one well to another, which one pair of parabolas doesn't describe, and no phonon energy, Huang–Rhys factor, barrier or width is given. This capture is at the level (0/−1), 0.68 eV above the valence-band top and 0.48 eV below the conduction-band bottom. That isn't among the levels above, since the state at a charge of 0 misses being stable by 0.21 eV where it comes nearest. In that state, with one unpaired electron, it has 2 Ga at 2.66 to 2.71 Å, 2 Al at 2.67 Å and 6 Sb at 2.99 to 3.15 Å. The guest has a host atom's site at a charge of −1 but not at 0, so the zero-phonon line and any relaxation energy include that rearrangement, which a capture may not bring about.", "Where Cu has a partly filled d or f shell, its levels are less sure, since its starting structures and spins come mostly from semilocal functionals, and a hybrid too can misplace such a shell."]}, "run_times": ["HSE06 single point, with a search for lower states, in our DFT code (48 atoms): 156 s on 8 vCPUs (AMD EPYC).", "HSE06 relaxation, with a search for lower states, in our DFT code, 5 runs (48 to 49 atoms): 459 to 1,362 s each on 8 vCPUs (AMD EPYC, Intel Xeon).", "HSE06 band edges of the host in our DFT code, 2 runs (4 atoms): 12 to 14 s each on 16 vCPUs (Intel Xeon).", "HSE06 relaxation of the host's own cell in our DFT code (4 atoms): 20 s on 8 vCPUs (Intel Xeon).", "DD-RSH-CAM single point, with a search for lower states, in our DFT code (48 atoms): 342 s on 8 vCPUs (Intel Xeon).", "DD-RSH-CAM relaxation, with a search for lower states, in our DFT code, 5 runs (48 to 49 atoms): 171 to 1,345 s each on 8 vCPUs (AMD EPYC, Intel Xeon).", "DD-RSH-CAM band edges of the host in our DFT code, 2 runs (4 atoms): 16 to 21 s each on 16 vCPUs (Intel Xeon).", "DD-RSH-CAM relaxation of the host's own cell in our DFT code (4 atoms): 11 s on 8 vCPUs (AMD EPYC).", "HSE06 relaxation, with a search for lower states, in our DFT code, 2 runs (49 atoms): 14 to 22 s each on one H100.", "DD-RSH-CAM relaxation, with a search for lower states, in our DFT code, 3 runs (49 atoms): 23 to 44 s each on one H100.", "DD-RSH-CAM single point, with a search for lower states, in our DFT code (49 atoms): 26 s on one H100.", "HSE06 single point of a reference in our DFT code (1 atoms): 14 s on 8 vCPUs (AMD EPYC).", "r²SCAN+rVV10 single point, with a search for lower states, in our DFT code, 3 runs (48 to 49 atoms): 41 to 98 s each on 8 vCPUs (AMD EPYC, AMD EPYC 9755).", "r²SCAN+rVV10 single point of a reference in our DFT code (1 atoms): 3 s on 8 vCPUs (AMD EPYC).", "G₀W₀ of the host in our DFT code (4 atoms): 13 s on 16 vCPUs (AMD EPYC).", "G₀W₀ of a doped supercell in our DFT code, 2 runs (49 atoms): 68 s each on 16 vCPUs (AMD EPYC)."]}